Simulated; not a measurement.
{"formula": "KTlAgF6", "space_group": "C2", "property": "band gap", "method": {"name": "HSE06, without phonons or spin–orbit coupling, but for the values that name the coupling", "program": "dft", "known_error": "We have no test on such magnets, and in our tests on 44 magnetic insulators of 3d metals HSE06 missed the measured gap by 0.7 eV on average."}, "notes": ["The least direct gap is taken within one spin.", "That is with the moments along c, and is only an estimate, since a magnet's band edges may be other states in the two methods.", "Coordinates of k are in the reciprocal axes of the conventional cell.", "The remaining notes are on the crystal's structure and ground state.", "r²SCAN can choose the wrong magnetic order, or give one to a crystal that really has none."], "caution": "The crystal's structure or ground state is in some doubt; see the notes after the results.", "values": {"band_gap_eV": 3.04, "gap_type": "indirect, but nearly direct", "valence_top_at": "zone-boundary point k = (0, 0, 0.5)", "conduction_bottom_at": "zone-boundary point k = (0, 1, 0.5)", "least_direct_gap_eV": 3.07, "least_direct_gap_at": "zone-boundary point k = (0, 1, 0.5)", "band_gap_with_spin_orbit_eV": 3.03, "sizes_of_the_largest_moments_within_atomic_spheres_μB": {"Ag": 0.63}}, "structure": {"cell": {"a": 6.135, "b": 9.838, "c": 5.471, "beta": 92.37}, "sites": [["K", "2a", 0, 0, 0], ["Tl", "2b", 0, 0.6658, 0.5], ["Ag", "2b", 0, 0.3241, 0.5], ["F", "4c", 0.1427, 0.4889, 0.6977], ["F", "4c", 0.1641, 0.8015, 0.7425], ["F", "4c", 0.1852, 0.1737, 0.6917]], "relaxed_in": "r²SCAN", "starting_structure": "a calculated one from the Alexandria database"}, "ground_state": {"method": "r²SCAN", "program": "dft", "energy_above_hull_meV_per_atom": 62, "band_gap_eV": 1.23, "band_gap_with_spin_orbit_eV": 1.22, "magnetic_order": "ferromagnetic", "kind_of_order_is_decided_in_this_method": false}, "notes_on_the_results": {"notes": ["Both edges belong to the minority spin.", "The gap with spin–orbit coupling is HSE06's, less the 0.01 eV that the coupling takes from the gap in r²SCAN on this structure.", "The remaining notes are on the crystal's structure and ground state.", "The magnetic order is undecided, since the lowest states are too close to rank with confidence.", "The gap depends on the order: in r²SCAN and on the same k-points, another state, with opposed spins and no net moment, has a gap that is 0.05 eV wider."]}, "run_times": {"this_property": ["HSE06 single point with band energies (9 atoms, 60 k-points, bands at 4 k-points, spin-polarised): 39 s on 16 vCPUs (Intel Xeon)."]}}